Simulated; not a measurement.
{"formula": "FrLiZnTe2", "space_group": "I-4m2", "property": "relaxed structure and formation energy", "method": {"name": "r²SCAN+rVV10", "program": "dft", "known_error": "On compounds with a large volume per atom in our tests, it missed measured formation enthalpies by 0.06 eV per atom and volumes by 1.7% on average."}, "notes": ["A learned potential took the relaxation's first steps, and DFT finished it. No distortion of lower symmetry was looked for, except any that an order of spins or orbitals brings, so the crystal may be unstable against one.", "The values with spin–orbit coupling rest on a further run, with no atom moved. All the others leave it out.", "The hull is built from a list of measured and predicted phases of these elements, in the same method. Most of those were relaxed by a learned potential and then loosely by DFT, which in a few left the potential's cell as it was.", "Our list of phases has no other structure of this formula, so none was compared.", "Nearly all the compounds of Fr from which the hull is built are copies of like elements' compounds, so a missing competing phase is likelier than usual.", "Francium has no stable isotope, so this crystal is radioactive.", "The gap in r²SCAN+rVV10 is typically 20 to 30% too narrow, by our tests.", "With spin–orbit coupling a gap in r²SCAN+rVV10 is usually too narrow, so it needn't be nearer the real one than the gap without."], "structure": {"cell": {"a": 4.474, "c": 15.743}, "sites": [["Fr", "2a", 0, 0, 0], ["Li", "2c", 0, 0.5, 0.25], ["Zn", "2d", 0, 0.5, 0.75], ["Te", "4e", 0, 0, 0.3489]], "relaxed_in": "r²SCAN+rVV10", "before_relaxation": {"source": "a guess, made by putting other elements into another crystal's structure, with its cell estimated from like compounds, by learned potentials and a fit to DFT's volumes", "space_group": "I-4m2", "cell": {"a": 4.513, "c": 15.762}, "sites": [["Fr", "2a", 0, 0, 0], ["Li", "2c", 0, 0.5, 0.25], ["Zn", "2d", 0, 0.5, 0.75], ["Te", "4e", 0, 0, 0.3498]]}}, "values": {"formation_energy_eV_per_atom": -1.024, "energy_above_hull_meV_per_atom": 0, "band_gap_eV": 1.9, "gap_is_direct": true, "least_direct_gap_eV": 1.9, "density_g_per_cm3": 5.8, "volume_Å3_per_atom": 31.51, "magnetic_order": "none", "formation_energy_with_spin_orbit_eV_per_atom": -1.019, "band_gap_with_spin_orbit_eV": 1.61, "least_direct_gap_with_spin_orbit_eV": 1.61, "dimensions_of_bonding": 3, "is_polar": false, "nearest_neighbours_Å": {"Li–Te": 2.73, "Zn–Te": 2.73, "Fr–Te": 3.96}, "neighbours": {"Fr": "8 Te at 3.96 Å [FrTe₈ cube]", "Li": "4 Te at 2.73 Å and 4 Zn at 3.16 Å [LiTe₄ tetrahedron]", "Zn": "4 Te at 2.73 Å and 4 Li at 3.16 Å [ZnTe₄ tetrahedron]", "Te": "2 Li at 2.73 Å, 2 Zn at 2.73 Å and 4 Fr at 3.96 Å"}, "lowest_mixture_of_other_formulas": [{"formula": "Fr2Zn3Te4", "space_group": "Ibam", "share_of_atoms": 0.45, "formation_energy_eV_per_atom": -0.833, "structure_is_by_analogy": true}, {"formula": "Li2Te", "space_group": "Fm-3m", "share_of_atoms": 0.3, "formation_energy_eV_per_atom": -1.178, "structure_is_from": "the Materials Project"}, {"formula": "Fr2ZnTe2", "space_group": "Ibam", "share_of_atoms": 0.25, "formation_energy_eV_per_atom": -1.025, "structure_is_by_analogy": true}], "energy_above_that_mixture_meV_per_atom": -39}, "notes_on_the_results": {"notes": ["Through its 4 Te, Li shares edges with 4 Zn, and corners with 4 Li (Li–Te–Li 110°). Through its 4 Te, Zn shares edges with 4 Li, and corners with 4 Zn (Zn–Te–Zn 110°). That count leaves out Fr.", "The formation energy is relative to bcc Fr (a calculated form, as the solid has never been made), bcc Li, hcp Zn and trigonal Te.", "The relaxed crystal is itself among the listed phases, one built by analogy with a form of CsLiZnTe₂.", "No moments survive from a start with parallel spins.", "The band gap is direct, at Γ."]}, "run_times": {"relaxation_and_ground_state": ["The learned potential PET-MAD, first guess at the structure, which DFT may not use (5 atoms): 9 s on 4 vCPUs (AMD EPYC).", "r²SCAN+rVV10 single point, 3 runs (5 atoms): from 14 s (243 k-points) to 33 s (75 k-points, spin-polarised) on 4 vCPUs (Intel Xeon), summing to 65 s.", "r²SCAN+rVV10 relaxation (5 atoms, 75 k-points, 6 steps): 73 s on 4 vCPUs (Intel Xeon).", "r²SCAN+rVV10 single point with band energies, 2 runs (5 atoms, 75 k-points): 20 s (bands at 3 k-points) and 31 s (bands at 54 k-points) on 4 vCPUs (Intel Xeon).", "r²SCAN+rVV10+SOC single point with band energies (5 atoms, 75 k-points, bands at 8 k-points): 57 s on 4 vCPUs (Intel Xeon).", "r²SCAN+rVV10+SOC single point with band energies (5 atoms, 75 k-points, with a search for the band edges over many further k-points): 30 s on 16 vCPUs (Intel Xeon).", "Together these used 25 vCPU-minutes."]}}